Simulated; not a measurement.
{"formula": "Tl2MgSnO6", "space_group": "R3", "property": "orbital make-up of the electronic states", "method": {"name": "r²SCAN, with Löwdin's projections of the states", "program": "our DFT code", "known_error": "In our tests on 61 crystals, our DFT code and VASP agreed within 0.05 eV on a centre and 1 point on a share nine times in ten, but another choice of orbitals often changes a share by 10 to 60% of itself, and typically moves a centre by 0.1 eV, or by 0.3 for an early metal's d and 0.7 for a metal's p."}, "notes": ["Our DFT code projects the states on free atoms' orbitals, made orthogonal by Löwdin's method, and our own script averages over energy, so counts and shares are approximate.", "A shell's centre is the mean energy of the middle 80% of its filled states, over all its element's atoms, and its marks are the means around their 10% and 90% points. Its count includes its share of the bonds, so a formally empty shell has one too.", "What a shell has below the lowest energy that is counted, as in the 2s bands of N, O and F, is left out, so its count can be short.", "Energies are from the valence-band top, and states are counted down to −12 eV, or −17 for Tl 6s and Sn 5s. A shell may have gaps between its marks, so its centre is a mean and needn't be a level. Weight in a distant band can pull a mark far out, and the centre too.", "The shares of the highest filled and the lowest empty state are means over any states that are degenerate with them. Those within 0.3 eV can differ, since a flatter band nearby can outweigh that state.", "The rest of the states lies in shells that aren't named, such as most elements' outer s, or in no orbital, as between the atoms. Most metals' empty p shells aren't projected on, so their neighbours' counts and shares take in part of that weight.", "These states are calculated without spin–orbit coupling, which would split Sn 5p and Tl 6p.", "The remaining notes are on the crystal's structure and ground state.", "The gap of an oxide of Zn, Cd, In or tetravalent Sn in r²SCAN is often half the real one."], "values": {"filled_shells": {"Tl 6s": {"electrons_per_atom": 0.8, "centre_eV": -5.04, "lower_mark_eV": -6.2, "upper_mark_eV": -3.2}, "Tl 6p": {"electrons_per_atom": 0.7, "centre_eV": -2.59, "lower_mark_eV": -4.6, "upper_mark_eV": -1.2}, "Sn 5s": {"electrons_per_atom": 0.6, "centre_eV": -5.89, "lower_mark_eV": -6.7, "upper_mark_eV": -4.4}, "Sn 5p": {"electrons_per_atom": 0.9, "centre_eV": -3.47, "lower_mark_eV": -6.0, "upper_mark_eV": -1.8}, "O 2p": {"electrons_per_atom": 5.0, "centre_eV": -1.9, "lower_mark_eV": -5.0, "upper_mark_eV": -0.4}}, "shares_within_0.3_eV_of_the_valence_band_top_percent": {"O 2p": 95, "the rest": 5}, "shares_within_0.3_eV_of_the_conduction_band_bottom_percent": {"O 2p": 33, "Tl 6s": 30, "Sn 5s": 6, "Tl 6p": 2, "Sn 5p": 1, "the rest": 28}, "shares_of_the_highest_filled_state_percent": {"O 2p": 95, "the rest": 5}, "shares_of_the_lowest_empty_state_percent": {"Tl 6s": 31, "O 2p": 28, "Sn 5s": 8, "the rest": 32}}, "structure": {"cell": {"a": 5.507, "c": 14.257}, "sites": [["Tl", "3a", 0, 0, 0], ["Tl", "3a", 0, 0, 0.5003], ["Mg", "3a", 0, 0, 0.2248], ["Sn", "3a", 0, 0, 0.7228], ["O", "9b", 0.0573, 0.3472, 0.7949], ["O", "9b", 0.0599, 0.7049, 0.2958]], "relaxed_in": "r²SCAN", "starting_structure": "a calculated one from the Alexandria database"}, "ground_state": {"method": "r²SCAN", "program": "our DFT code", "energy_above_hull_meV_per_atom": 15, "magnetic_order": "none"}, "run_times": {"this_property": ["Our DFT code, r²SCAN single point with density of states (10 atoms, 6×6×6 k-mesh, 12×12×12 k-mesh for the density of states): 22 s on 16 vCPUs (Intel Xeon)."]}}